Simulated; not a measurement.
{"formula": "Y4AuGa3", "space_group": "Pmm2", "property": "electric field gradients and quadrupole couplings", "method": {"name": "r²SCAN", "program": "dft", "known_error": "These runs use's own PAW data, which differ from the ground state's."}, "notes": ["The gradients are for atoms at rest. Vzz is the tensor's principal value of largest size. A coupling is the size of eQVzz/h, for the isotope's tabulated quadrupole moment Q (Stone, IAEA, INDC(NDS)-0833, 2021). A site's number counts its element's sites in the structure's order.", "Spin–orbit coupling is left out, which can move the gradients at and beside Au. In our tests it moved some heavy elements' by next to nothing, and Bi's in Bi₂Se₃ by over half."], "caution": "Some of these results are doubtful; see the notes after them.", "structure": {"cell": {"a": 4.19, "b": 4.165, "c": 11.004}, "sites": [["Y", "1a", 0, 0, 0], ["Y", "1b", 0, 0.5, 0.2799], ["Y", "1c", 0.5, 0, 0.5016], ["Y", "1d", 0.5, 0.5, 0.7796], ["Au", "1a", 0, 0, 0.7237], ["Ga", "1b", 0, 0.5, 0.5558], ["Ga", "1c", 0.5, 0, 0.213], ["Ga", "1d", 0.5, 0.5, 0.0686]], "relaxed_in": "r²SCAN", "starting_structure": "a calculated one from the Alexandria database"}, "values": {"sites": {"Y1": {"Vzz_1e21_V_per_m2": -4.09, "asymmetry": 0.4}, "Y2": {"Vzz_1e21_V_per_m2": -2.63, "asymmetry": 0.95}, "Y3": {"Vzz_1e21_V_per_m2": 2.57, "asymmetry": 0.52}, "Y4": {"Vzz_1e21_V_per_m2": -3.04, "asymmetry": 0.41}, "Au": {"Vzz_1e21_V_per_m2": -19.6, "asymmetry": 0.83, "Vzz_axis": "along c (towards a neighbouring Y)", "isotope": "197Au", "quadrupole_coupling_size_MHz": 259, "highest_NQR_line_MHz": 144}, "Ga1": {"Vzz_1e21_V_per_m2": 2.47, "asymmetry": 0.83, "isotope": "69Ga", "quadrupole_coupling_size_MHz": 10.2, "highest_NQR_line_MHz": 5.66}, "Ga2": {"Vzz_1e21_V_per_m2": -2.89, "asymmetry": 0.95, "isotope": "69Ga", "quadrupole_coupling_size_MHz": 12.0, "highest_NQR_line_MHz": 6.81}, "Ga3": {"Vzz_1e21_V_per_m2": -2.92, "asymmetry": 0.93, "isotope": "69Ga", "quadrupole_coupling_size_MHz": 12.1, "highest_NQR_line_MHz": 6.85}}}, "ground_state": {"method": "r²SCAN", "program": "dft", "energy_above_hull_meV_per_atom": 33, "magnetic_order": "none"}, "notes_on_the_results": {"notes": ["By Löwdin's projections in the DFT code, Au's d orbitals hold 9.52 electrons, and dxy + dx²−y² − (dxz + dyz)/2 − dz² is +0.02, with z along the axis of Vzz. These counts move charge from anions to cations, so they compare only between sites with like neighbours, and to about 0.03 electron. A positive imbalance makes Vzz more positive, but uneven p orbitals, which aren't counted, often outweigh it.", "The gradient at Au is less sure than the known error says. Those of linear gold(I) were 11 to 38% too small, and those of square-planar gold(III) up to 1.9 mm/s off, most of all where the measured one is near zero.", "At Y1, Y2, Y3, Y4, Ga1, Ga2 and Ga3, a coarser mesh of k-points may change the gradient by up to a quarter, or by 0.04 × 10²¹ V/m² where it is small.", "Where the asymmetry is near 1, Vzz's sign and axis say little."]}, "run_times": {"this_property": ["r²SCAN single point with electric field gradients (8 atoms, 1,960 k-points): 6.3 min on 4 vCPUs (Intel Xeon).", "r²SCAN single point with electric field gradients on a coarser k-mesh as a check (8 atoms, 968 k-points): 1.7 min on 4 vCPUs (Intel Xeon).", "r²SCAN single point (8 atoms, 432 k-points): 42 s on 4 vCPUs (AMD EPYC).", "Together these used 35 vCPU-minutes."]}}